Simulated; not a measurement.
{"series": "Responses to fields and strains: Fluorite oxides with 2 Sn on cation sites, in a cell of 32 formula units, as a (111) film at -2% strain", "what_changes": "the host", "about": "These values are gathered from the members' own records, and the series may have further members that aren't given here. A pair of members is compared in the methods that have both. The methods disagree on it if two put it in opposite orders, each by more than any stated margin, and it's otherwise too close to tell if one is within that margin. Signs are counted likewise. A percentage is null where the mean size is within the margin. Agreement between methods doesn't show that they're right.", "quantities": [{"quantity": "the polar phase's static permittivity normal to the film", "methods_and_checks": ["DFT, for one domain at 0 K, from structures that the learned potential PET-MAD proposed. Each functional has its own relaxations. Against measurements, the static permittivity of stress-free cells in r²SCAN+rVV10 had errors of −31 to +145% (8 values) in HfO2 and its alloys and −11 to +27% (6 values) in ZrO2 and its alloys."], "members": [{"member": "Hf0.5Zr0.5O2", "r²SCAN+rVV10": 22.6, "r²SCAN": 23.3, "PBEsol": 23.9, "LDA": 22.5}, {"member": "HfO2", "r²SCAN+rVV10": 20.9, "r²SCAN": 21.6, "PBEsol": 22.3, "LDA": 21.1}, {"member": "ZrO2", "r²SCAN+rVV10": 24.4, "r²SCAN": 25.2, "PBEsol": 25.8, "LDA": 24.0}], "agreement": {"margin": 0.2, "all methods": {"on_each_member's_sign": {"agree": 3, "disagree": 0}, "on_each_pair's_order": {"agree": 3, "disagree": 0}}, "r²SCAN against r²SCAN+rVV10": {"on_each_member's_sign": {"agree": 3, "disagree": 0}, "on_each_pair's_order": {"agree": 3, "disagree": 0}, "mean_difference": 0.733, "mean_absolute_difference_as_percent_of_the_mean_size": 3.2, "mean_absolute_difference_in_changes_between_members_as_percent_of_their_mean_size": 2.9}, "PBEsol against r²SCAN+rVV10": {"on_each_member's_sign": {"agree": 3, "disagree": 0}, "on_each_pair's_order": {"agree": 3, "disagree": 0}, "mean_difference": 1.37, "mean_absolute_difference_as_percent_of_the_mean_size": 6.0, "mean_absolute_difference_in_changes_between_members_as_percent_of_their_mean_size": 2.9}, "LDA against r²SCAN+rVV10": {"on_each_member's_sign": {"agree": 3, "disagree": 0}, "on_each_pair's_order": {"agree": 3, "disagree": 0}, "mean_difference": -0.1, "mean_absolute_difference_as_percent_of_the_mean_size": 1.0, "mean_absolute_difference_in_changes_between_members_as_percent_of_their_mean_size": 17.1}}}, {"quantity": "the polar phase's e33, in C/m²", "methods_and_checks": ["DFT, for one domain at 0 K, from structures that the learned potential PET-MAD proposed. Each functional has its own relaxations. Signs are for an axis along the polarisation, as counted from the fluorite structure. This quantity wasn't checked against measurements in HfO2 or ZrO2."], "members": [{"member": "Hf0.5Zr0.5O2", "r²SCAN+rVV10": -2.03, "r²SCAN": -1.86, "PBEsol": -1.94, "LDA": -2.17}, {"member": "HfO2", "r²SCAN+rVV10": -1.82, "r²SCAN": -1.66, "PBEsol": -1.75, "LDA": -1.93}, {"member": "ZrO2", "r²SCAN+rVV10": -2.32, "r²SCAN": -2.12, "PBEsol": -2.19, "LDA": -2.47}], "agreement": {"margin": 0.015, "all methods": {"on_each_member's_sign": {"agree": 3, "disagree": 0}, "on_each_pair's_order": {"agree": 3, "disagree": 0}}, "r²SCAN against r²SCAN+rVV10": {"on_each_member's_sign": {"agree": 3, "disagree": 0}, "on_each_pair's_order": {"agree": 3, "disagree": 0}, "mean_difference": 0.177, "mean_absolute_difference_as_percent_of_the_mean_size": 8.6, "mean_absolute_difference_in_changes_between_members_as_percent_of_their_mean_size": 8.0}, "PBEsol against r²SCAN+rVV10": {"on_each_member's_sign": {"agree": 3, "disagree": 0}, "on_each_pair's_order": {"agree": 3, "disagree": 0}, "mean_difference": 0.0967, "mean_absolute_difference_as_percent_of_the_mean_size": 4.7, "mean_absolute_difference_in_changes_between_members_as_percent_of_their_mean_size": 12.0}, "LDA against r²SCAN+rVV10": {"on_each_member's_sign": {"agree": 3, "disagree": 0}, "on_each_pair's_order": {"agree": 3, "disagree": 0}, "mean_difference": -0.133, "mean_absolute_difference_as_percent_of_the_mean_size": 6.5, "mean_absolute_difference_in_changes_between_members_as_percent_of_their_mean_size": 8.0}}}, {"quantity": "the polar phase's d33 with its plane clamped, in pm/V", "methods_and_checks": ["DFT, for one domain at 0 K, from structures that the learned potential PET-MAD proposed. Each functional has its own relaxations. Signs are for an axis along the polarisation, as counted from the fluorite structure. This quantity wasn't checked against measurements in HfO2 or ZrO2."], "members": [{"member": "Hf0.5Zr0.5O2", "r²SCAN+rVV10": -3.14, "r²SCAN": -3.48, "PBEsol": -3.12, "LDA": -2.75}, {"member": "HfO2", "r²SCAN+rVV10": -2.52, "r²SCAN": -2.8, "PBEsol": -2.57, "LDA": -2.21}, {"member": "ZrO2", "r²SCAN+rVV10": -3.55, "r²SCAN": -3.91, "PBEsol": -3.5, "LDA": -3.12}], "agreement": {"margin": 0.05, "all methods": {"on_each_member's_sign": {"agree": 3, "disagree": 0}, "on_each_pair's_order": {"agree": 3, "disagree": 0}}, "r²SCAN against r²SCAN+rVV10": {"on_each_member's_sign": {"agree": 3, "disagree": 0}, "on_each_pair's_order": {"agree": 3, "disagree": 0}, "mean_difference": -0.327, "mean_absolute_difference_as_percent_of_the_mean_size": 10.6, "mean_absolute_difference_in_changes_between_members_as_percent_of_their_mean_size": 7.8}, "PBEsol against r²SCAN+rVV10": {"on_each_member's_sign": {"agree": 3, "disagree": 0}, "on_each_pair's_order": {"agree": 3, "disagree": 0}, "mean_difference": 0.00667, "mean_absolute_difference_as_percent_of_the_mean_size": 1.3, "mean_absolute_difference_in_changes_between_members_as_percent_of_their_mean_size": 9.7}, "LDA against r²SCAN+rVV10": {"on_each_member's_sign": {"agree": 3, "disagree": 0}, "on_each_pair's_order": {"agree": 3, "disagree": 0}, "mean_difference": 0.377, "mean_absolute_difference_as_percent_of_the_mean_size": 12.3, "mean_absolute_difference_in_changes_between_members_as_percent_of_their_mean_size": 11.7}}}, {"quantity": "the tetragonal phase's static permittivity normal to the film, with its fourfold axis at about 55° to the film's normal", "methods_and_checks": ["DFT, for one domain at 0 K, from structures that the learned potential PET-MAD proposed. Each functional has its own relaxations. Against measurements, the static permittivity of stress-free cells in r²SCAN+rVV10 had errors of −31 to +145% (8 values) in HfO2 and its alloys and −11 to +27% (6 values) in ZrO2 and its alloys."], "members": [{"member": "Hf0.5Zr0.5O2", "note": "In every method the tetragonal cell has distorted with the cell's own period, and only 10 to 23% of the Hf and Zr that could have eight bonds keep them. That can halve its permittivity.", "r²SCAN+rVV10": 34.3, "r²SCAN": 52.2, "PBEsol": 45.5, "LDA": 41.4}, {"member": "HfO2", "note": "In every method the tetragonal cell has distorted with the cell's own period, and only 0% of the Hf and Zr that could have eight bonds keep them. That can halve its permittivity.", "r²SCAN+rVV10": 17.1, "r²SCAN": 16.8, "PBEsol": 17.9, "LDA": 17.8}, {"member": "ZrO2", "note": "In r²SCAN and PBEsol the tetragonal cell has distorted with the cell's own period, and only 0 to 40% of the Hf and Zr that could have eight bonds keep them. That can halve its permittivity. The other methods are in a less distorted form.", "r²SCAN+rVV10": 72.1, "r²SCAN": 72.5, "PBEsol": 18.3, "LDA": 59.9}], "agreement": {"margin": 0.3, "all methods": {"on_each_member's_sign": {"agree": 3, "disagree": 0}, "on_each_pair's_order": {"agree": 2, "disagree": 1}}, "r²SCAN against r²SCAN+rVV10": {"on_each_member's_sign": {"agree": 3, "disagree": 0}, "on_each_pair's_order": {"agree": 3, "disagree": 0}, "mean_difference": 6.0, "mean_absolute_difference_as_percent_of_the_mean_size": 15.1, "mean_absolute_difference_in_changes_between_members_as_percent_of_their_mean_size": 33.1}, "PBEsol against r²SCAN+rVV10": {"on_each_member's_sign": {"agree": 3, "disagree": 0}, "on_each_pair's_order": {"agree": 2, "disagree": 1}, "mean_difference": -13.9, "mean_absolute_difference_as_percent_of_the_mean_size": 53.3, "mean_absolute_difference_in_changes_between_members_as_percent_of_their_mean_size": 118.2}, "LDA against r²SCAN+rVV10": {"on_each_member's_sign": {"agree": 3, "disagree": 0}, "on_each_pair's_order": {"agree": 3, "disagree": 0}, "mean_difference": -1.47, "mean_absolute_difference_as_percent_of_the_mean_size": 16.2, "mean_absolute_difference_in_changes_between_members_as_percent_of_their_mean_size": 35.1}}}, {"quantity": "the monoclinic phase's static permittivity normal to the film, with its long axis (when stress-free) at about 55° to the film's normal, its twofold axis at about 55° to the film's normal and the normal within its acute angle", "methods_and_checks": ["DFT, for one domain at 0 K, from structures that the learned potential PET-MAD proposed. Each functional has its own relaxations. Against measurements, the static permittivity of stress-free cells in r²SCAN+rVV10 had errors of −31 to +145% (8 values) in HfO2 and its alloys and −11 to +27% (6 values) in ZrO2 and its alloys."], "members": [{"member": "Hf0.5Zr0.5O2", "note": "In every method the monoclinic cell lies 34 to 39% of the way from the pure phase to the tetragonal phase, so its permittivity can be far from an undistorted one's.", "r²SCAN+rVV10": 20.0, "r²SCAN": 20.1, "PBEsol": 20.8, "LDA": 20.3}, {"member": "HfO2", "note": "In every method the monoclinic cell lies 30 to 33% of the way from the pure phase to the tetragonal phase, so its permittivity can be far from an undistorted one's.", "r²SCAN+rVV10": 19.0, "r²SCAN": 19.3, "PBEsol": 19.9, "LDA": 19.2}, {"member": "ZrO2", "note": "In every method the monoclinic cell lies 38 to 44% of the way from the pure phase to the tetragonal phase, so its permittivity can be far from an undistorted one's.", "r²SCAN+rVV10": 21.0, "r²SCAN": 20.9, "PBEsol": 21.7}], "agreement": {"margin": 0.2, "all methods": {"on_each_member's_sign": {"agree": 3, "disagree": 0}, "on_each_pair's_order": {"agree": 3, "disagree": 0}}, "r²SCAN against r²SCAN+rVV10": {"on_each_member's_sign": {"agree": 3, "disagree": 0}, "on_each_pair's_order": {"agree": 3, "disagree": 0}, "mean_difference": 0.1, "mean_absolute_difference_as_percent_of_the_mean_size": 0.8, "mean_absolute_difference_in_changes_between_members_as_percent_of_their_mean_size": 20.0}, "PBEsol against r²SCAN+rVV10": {"on_each_member's_sign": {"agree": 3, "disagree": 0}, "on_each_pair's_order": {"agree": 3, "disagree": 0}, "mean_difference": 0.8, "mean_absolute_difference_as_percent_of_the_mean_size": 4.0, "mean_absolute_difference_in_changes_between_members_as_percent_of_their_mean_size": 10.0}, "LDA against r²SCAN+rVV10": {"on_each_member's_sign": {"agree": 2, "disagree": 0}, "on_each_pair's_order": {"agree": 1, "disagree": 0}, "mean_difference": 0.25, "mean_absolute_difference_as_percent_of_the_mean_size": 1.3, "mean_absolute_difference_in_changes_between_members_as_percent_of_their_mean_size": 10.0}}}]}